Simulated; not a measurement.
{"property": "XPS core-level shifts at a defect", "host": "α-quartz SiO₂", "formula": "SiO2", "space_group": "P3_221", "defect": "an interstitial B", "symbol": "B_i(+1)", "charge": 1, "series": ["Core-level shifts of B in α-quartz SiO₂", "Core-level shifts of the host's atoms around an interstitial guest in α-quartz SiO₂"], "method": "Every value is calculated by DFT, and not measured, in the plane-wave PAW program VASP 6.6.1. The cell has 144 sites, on a lattice from r²SCAN in our DFT code, with one mean-value k-point, a cutoff of 410 eV and the PAW files B_GW, O and Si_GW. The start is the lowest state of this charge in an earlier search of many sites, shapes and spins, in r²SCAN and HSE06. Its relaxation is in the meta-GGA r²SCAN, as a closed shell. That state's bonds, charges and core levels are used to choose at most three atoms, within 5.5 Å of the defect. On that structure, r²SCAN, the screened hybrid HSE06 and the GGA PBEsol give each one's binding energy as the difference of two total energies (ΔSCF), without and with a whole core hole. Its electron leaves the cell, the valence electrons relax, and the atoms and the other core electrons are held. The hole has no spin, and there is no spin–orbit coupling. Such an energy holds a constant of the PAW file, so only its shift is given, from a reference in the same supercell. Our own code aligns each cell with the perfect one by its far atoms' core levels, and takes out the potential of a charged defect's images, as Kumagai and Oba's point charges (Phys. Rev. B 89, 195205) in the crystal's calculated static permittivity. Bader charges are from critic2, with the smooth valence density summed in the whole density's basins, so they can differ from all-electron ones. The warm-ups start from neutral atoms' density, which in a charged cell draws a harmless warning from VASP's mixer (BRMIX).", "definitions": "A positive shift is to a higher binding energy. It's that between two peaks of one sample, with one Fermi level, in the limit of few defects. A defect that moves the Fermi level also moves all the peaks together, which isn't counted. A charged defect's own potential is counted, with no screening by free carriers or by a nearby defect of the other sign. The initial-state part is from the Kohn–Sham core level in the ground state, and the screening part is the rest, which is negative where the electrons screen the hole better than at the reference. The final state is the one that an SCF with a closed shell reached, and there are no satellites, widths or intensities. Few atoms lie beside a dilute defect, so a shift doesn't show that its peak could be seen. A small v is a vacancy.", "lab_check": "This method missed its lab check, whose mark was a mean miss of 25%. On 36 shifts of a host's atom with one or two known bonds changed, r²SCAN's mean miss was 0.63 eV, or 56% of the measured shifts' mean size (59% in HSE06 and 52% in PBEsol). Of the 34 that were measured at 0.3 eV or more, it gave 33 the right sign and 1 almost no shift, but it gave the smaller shift of Si–H in silicon the wrong sign. All are lines of O, C, Si, Ge or As, so no metal's line was checked, and none was measured at a lone defect in a bulk crystal. They are of the same bond at a surface, at an interface or in a film, where its strain, screening and charge differ. Our shift was too large in 13 of the 14 where our defect was charged (mostly O–H), and too small in 15 of the 22 where it was neutral. On 6 shifts between two forms of a guest, mostly in heavily doped or implanted samples, r²SCAN's mean miss was 2.55 eV (89%), with every sign right. Most of that miss is from two shifts in SiO₂ between forms of opposite charge, which it made about 2.5 times too large.", "known_error": "In our tests in r²SCAN, a cell about twice as large moved 35 shifts at 16 charged defects by a mean 0.02 eV (1.5% of their mean size) and at most 0.08, and 12 shifts at 6 neutral ones by a mean 0.04 eV (6%) and at most 0.15, at a deep defect in silicon. A cutoff of 600 eV with harder PAW files for the light elements moved 20 shifts by a mean 0.01 eV (0.7%). Like atoms' core levels in the perfect cells differ by up to 0.04 eV, and mostly by under 0.01, so a shift of under 0.1 eV means little. Searching 47 defects again, with three times the random moves, found a state that was over 0.1 eV lower at 5 of their 154 stable charges (3%), all in oxides.", "notes": ["Any electrons in the empty site are counted in its neighbours' Bader charges, and can be shared out unevenly among like atoms, so only their sum is reliable.", "In our test on one pair of gas molecules, the frozen core of this PAW file for B made the B 1s shift 7% larger than all-electron ΔSCF's in PySCF.", "In our tests on a few gas molecules, the frozen core of this PAW file for Si made Si 2p shifts about 10% larger than all-electron ΔSCF's in PySCF with bonds to F or Cl, and about 20% with bonds to O."], "lines": [{"line": "B 1s", "atom": "B1", "which": "the defect's own B", "neighbours_in_r²SCAN": "3 O at 1.31 to 1.52 Å", "Bader_charge_in_r²SCAN_e": 2.37, "against": "the line of B_Si(-1) in the same crystal", "shift_eV": {"r²SCAN": 3.07, "HSE06": 3.15, "PBEsol": 2.89}, "agreement_between_methods": "The three methods agree on the sign. They span 0.26 eV, or 9% of their mean size.", "parts_in_r²SCAN_eV": {"initial_state": 3.23, "screening": -0.16}, "alignment_and_images_included_in_r²SCAN_eV": 1.57, "reference_sites_in_r²SCAN": [{"neighbours": "4 O at 1.47 to 1.48 Å", "Bader_charge_e": 2.43}]}, {"line": "O 1s", "atom": "O2", "which": "part of the defect itself, on no site of O's own or sharing one", "neighbours_in_r²SCAN": "1 B at 1.31 Å and 1 Si at 1.63 Å", "Bader_charge_in_r²SCAN_e": -1.61, "against": "the line of O in the perfect crystal", "shift_eV": {"r²SCAN": 1.54, "HSE06": 1.53, "PBEsol": 1.48}, "agreement_between_methods": "The three methods agree on the sign. They span 0.06 eV, or 4% of their mean size.", "parts_in_r²SCAN_eV": {"initial_state": 1.48, "screening": 0.06}, "alignment_and_images_included_in_r²SCAN_eV": 0.78, "reference_sites_in_r²SCAN": [{"neighbours": "2 Si at 1.61 to 1.62 Å", "Bader_charge_e": -1.62}]}, {"line": "Si 2p", "atom": "Si6", "which": "the Si whose bonds the defect changes most, or one of several such, which is on or near a site of its own, 2.4 Å from the nearest part of the defect", "neighbours_in_r²SCAN": "3 O at 1.61 to 1.66 Å and 1 Si at 2.33 Å", "Bader_charge_in_r²SCAN_e": 2.31, "against": "the line of Si in the perfect crystal", "agreement_between_methods": "The three methods don't settle the sign, as at least one is within 0.1 eV of zero. They span 0.09 eV.", "parts_in_r²SCAN_eV": {"initial_state": 0.5, "screening": -0.47}, "alignment_and_images_included_in_r²SCAN_eV": 0.75, "reference_sites_in_r²SCAN": [{"neighbours": "4 O at 1.61 to 1.62 Å", "Bader_charge_e": 3.23}]}], "structure_in_r²SCAN": {"shape": "One B lies between the sites, with 3 O at 1.31 to 1.52 Å. One O lies between the sites, with 1 B at 1.31 Å and 1 Si at 1.63 Å. A 2-fold site of O is empty, 1.68 Å from the B and 1.05 Å from the O. Those two atoms are 1.31 Å apart. Of the host's other atoms, these have drawn together: Si–Si from 3.06 to 2.33 Å. Of the host's other atoms, these have drawn apart: Si–O from 1.62 to 2.68 Å.", "largest_force_eV_per_Å": 0.03, "triplet_above_the_closed_shell_at_this_structure_and_k_point_eV": 5.36, "nearest_and_most_shifted_atoms": {"columns": "atom, x, y and z (Å from the defect's middle), Bader charge (e), and initial-state shift (eV; B 1s, O 1s and Si 2p) from its own site in the perfect crystal, or for one of the defect's own atoms from its reference", "rows": ["B1 0.921 0.135 0.124 +2.37 +3.23", "O2 -0.288 0.362 -0.312 -1.61 +1.48", "O3 1.248 -0.835 0.953 -1.60 +1.24", "O4 2.105 1.011 -0.247 -1.64 +3.33", "Si5 -1.610 0.384 -1.268 +3.23 +1.01", "Si6 0.488 -2.250 1.393 +2.31 +0.50", "O7 -0.966 -2.056 2.058 -1.62 +0.81", "O8 -0.952 0.878 -2.650 -1.61 +0.67", "O9 -2.338 -1.017 -1.555 -1.61 +0.87", "O10 -2.584 1.390 -0.482 -1.61 +0.84", "O11 2.335 -1.006 -1.727 -1.61 +1.28", "O12 1.271 1.924 1.977 -1.61 +1.38", "Si13 3.325 0.014 -1.001 +3.22 +1.68", "O14 0.216 -3.032 -0.017 -1.61 +0.80", "Si15 2.279 2.383 0.824 +3.22 +1.73", "O16 -1.178 2.598 1.467 -1.62 +0.82", "O17 3.790 2.464 1.307 -1.61 +1.31", "O18 4.208 0.820 -2.034 -1.61 +1.28"]}, "references": {"B_Si(-1)": "One B lies on a 4-fold site of Si, with 4 O at 1.47 to 1.48 Å."}, "primitive_cell_Å": ["4.9192 0.0000 0.0000", "-2.4596 4.2602 0.0000", "0.0000 0.0000 5.4160"], "supercell_matrix": [[-2, 1, 0], [-2, -3, 0], [2, 1, 2]], "nearest_image_Å": 13}, "run_times": ["r²SCAN relaxation in VASP, with core levels and a triplet's single point (145 atoms): 878 s on 16 vCPUs (AMD EPYC).", "r²SCAN relaxation of the perfect cell in VASP, with core levels and Bader charges (144 atoms): 271 s on 16 vCPUs (Intel Xeon).", "r²SCAN relaxation in VASP, with core levels, a triplet's single point and Bader charges (144 atoms): 1,064 s on 16 vCPUs (AMD EPYC).", "r²SCAN single point in VASP, and its Bader charges in critic2, 3 runs (144 to 145 atoms): 172 to 202 s each on 16 vCPUs (AMD EPYC).", "r²SCAN single points without a core hole and with each, in VASP, from a semilocal warm-up, 4 runs (144 to 145 atoms): 248 to 667 s each on 16 vCPUs (AMD EPYC, Intel Xeon).", "HSE06 single point without a core hole, in VASP, from a semilocal warm-up, 3 runs (144 to 145 atoms): 575 to 777 s each on 16 vCPUs (AMD EPYC).", "HSE06 single point with a core hole, in VASP, from a semilocal warm-up, 6 runs (144 to 145 atoms): 644 to 1,044 s each on 16 vCPUs (AMD EPYC).", "PBEsol single points without a core hole and with each, in VASP, from a semilocal warm-up, 4 runs (144 to 145 atoms): 152 to 349 s each on 16 vCPUs (AMD EPYC).", "PBEsol single point without a core hole, in VASP, from a semilocal warm-up (144 atoms): 74 s on 16 vCPUs (Intel Xeon)."]}